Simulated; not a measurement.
{"formula": "YHf4Ir5", "space_group": "P4/mmm", "property": "optical response and colour of a metal", "method": {"name": "r²SCAN", "program": "dft", "known_error": "In our tests on 21 metals, its reflectance near 633 nm missed the measured one by 4 percentage points in the median, but by 19 to 28 in copper, TiN and AuAl₂, and in an earlier test by 38 in VN."}, "notes": ["The spectrum is that of independent particles, without local fields or spin–orbit coupling. The free electrons' damping isn't calculated, but taken as 0.1 eV. The transitions between bands are smeared by 0.1 eV, and their lifetimes, which would smooth peaks and dips, are left out.", "A reflectance is a flat surface's at normal incidence, and the colour is that of its mirror reflection in daylight. They and ε are means over polarisations. The film is free-standing and has that mean ε, and the sunlight is AM1.5G. The sphere is far smaller than the wavelength, and a value for a range is a mean over photon energy. The dip is the lowest clear local minimum from 390 to 750 nm, and its place is only rough.", "The lowest plasmon is taken as the first energy at which ε₁ rises through zero with an ε₂ under 2, or under 5 if that zero is sharp. The strongest peak of energy loss can lie far higher. Over 8 eV ε₁ often grazes zero, so the plasmon can be many eV wide, and another zero could have counted. Its energy hasn't been tested against measurement."], "structure": {"cell": {"a": 3.269, "c": 16.931}, "sites": [["Y", "1a", 0, 0, 0], ["Hf", "2g", 0, 0, 0.2102], ["Hf", "2g", 0, 0, 0.4046], ["Ir", "1d", 0.5, 0.5, 0.5], ["Ir", "2h", 0.5, 0.5, 0.1243], ["Ir", "2h", 0.5, 0.5, 0.3123]], "relaxed_in": "r²SCAN", "starting_structure": "a calculated one from the Alexandria database"}, "values": {"unscreened_plasma_energy_of_free_electrons_eV": 4.82, "least_unscreened_plasma_energy_over_polarisations_eV": 1.39, "polarisation_of_plasmon_and_onset": "across c", "lowest_plasmon_eV": 15.73, "interband_onset_eV": null, "reflectance_percent": {"450 nm": 35, "550 nm": 39, "633 nm": 46, "650 nm": 49}, "permittivity_at_633_nm": {"ε1": -1.7, "ε2": 10}, "dip_in_reflectance": {"wavelength_nm": 460, "reflectance_percent": 35}, "interband_ε2": {"0.5 eV": 52, "0.75 eV": 39, "1 eV": 47, "1.25 eV": 25, "1.5 eV": 16, "2 eV": 9.9, "3 eV": 11, "5 eV": 15}, "plasmonic_quality_−ε1/ε2_at_633_nm": 0.16, "colour_CIELAB": {"L*": 69, "a*": 3, "b*": 5, "C*": 6}, "sunlight_absorbed_by_an_opaque_piece_percent": 42, "daylight_through_a_10_nm_film_percent": 40, "width_of_hyperbolic_range_eV": 0.05, "absorption_of_a_small_sphere_in_water_um2_per_um3": {"400 to 700 nm": 17, "700 to 1350 nm": 6.5}, "mean_interband_ε2_from_800_to_2500_nm": 35}, "ground_state": {"method": "r²SCAN", "program": "dft", "energy_above_hull_meV_per_atom": 51, "magnetic_order": "none"}, "notes_on_the_results": {"notes": ["The free electrons' plasma energy is 4.82 eV (5.8 across c and 1.4 along c). The plasmon is given for light polarised across c, where the crystal conducts best. That polarisation's ε₁ first rises through zero at 2.01 eV, but with an ε₂ of 9.2 that is too damped to count as a plasmon. The lowest zero that is sharp, or has little loss, is the plasmon at 15.73 eV.", "Up to 8 eV, the mean ε₂ of the transitions between bands has a local peak of 17 at 4.5 eV. For light polarised across c, the ε₂ of the transitions between bands is already over 1 at 0.3 eV, the lowest energy that is looked at, so no onset is given. A clear window, in which it stays under 1 just above the plasmon, is looked for only where the plasmon lies under 5 eV.", "At 633 nm, depending on the polarisation, it reflects 43% across c and 52% along c, a contrast of 9 points.", "Between 0.5 and 5 eV, a small sphere of it in water absorbs with its most prominent peak at 1.99 eV, where its cross-section for each volume is 20 μm² per μm³ and ε is −0.41 + 9.2i for the polarisation that absorbs most. By 5 eV that cross-section has risen further, to 35. The sphere's plasmon needs ε₁ near −3.5 and a small ε₂.", "From 0.48 eV to 0.53 eV the crystal is hyperbolic: ε₁ is negative for one polarisation and positive for another, and in both larger in size than ε₂. The loss matters least at 0.49 eV, where ε is −161 + 80i across c and 56 + 55i along c. Its lower end is set by the positive ε₁, and just beyond it ε is 54 + 54i along c. Its upper end is set by the positive ε₁, and just beyond it ε is 58 + 58i along c."]}, "run_times": {"this_property": ["r²SCAN single point with independent-particle optics (10 atoms, 507 k-points, 209 bands, k·p interpolation between the k-points): 2.0 min on 4 vCPUs (AMD EPYC)."]}}